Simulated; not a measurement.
{"formula": "BaMg4In", "space_group": "Cmcm", "property": "plasma frequency and Fermi velocity", "method": {"name": "r²SCAN", "program": "The DFT code and BoltzTraP2 26.3.1", "known_error": "In our tests on 28 metals, its plasma frequencies missed the measured ones by 13% in the median and were mostly too high, most of all in the magnets Fe and FeSn, at 1.7 and 2.6 times the measured."}, "notes": ["BoltzTraP2 interpolated the bands from 1960 irreducible k-points. The sums over the Fermi surface are at 300 K, without spin–orbit coupling. The plasma frequency is Drude's, unscreened. All electrons are taken to have one mean free path λ, which isn't calculated. Correlations that make electrons heavier are left out."], "structure": {"cell": {"a": 4.852, "b": 18.396, "c": 7.806}, "sites": [["Ba", "4c", 0, 0.3736, 0.25], ["Mg", "4a", 0, 0, 0], ["Mg", "4c", 0, 0.5736, 0.25], ["Mg", "8f", 0, 0.1779, 0.062], ["In", "4c", 0, 0.7305, 0.25]], "relaxed_in": "r²SCAN", "starting_structure": "a calculated one from the Alexandria database"}, "values": {"plasma_frequency_eV": 3.37, "rms_fermi_velocity_1e5_m_per_s": 4.88, "resistivity_times_mean_free_path_1e-16_ohm_m2": 22.9, "lowest_plasma_frequency_eV": 2.79, "highest_plasma_frequency_eV": 4.18, "resistivity_times_mean_free_path_along_best_axis_1e-16_ohm_m2": 16.2, "resistivity_times_mean_free_path_along_worst_axis_1e-16_ohm_m2": 29.8}, "ground_state": {"method": "r²SCAN", "program": "dft", "energy_above_hull_meV_per_atom": 79, "magnetic_order": "none"}, "notes_on_the_results": {"notes": ["The plasma frequency is 4.18 eV along a, 2.97 along b and 2.79 along c, with a root mean square of 3.37. On their own k-mesh, these sums have 0.53 states per eV and atom at the Fermi level.", "The resistivity times λ is 16.2 × 10⁻¹⁶ Ω m² along a, 28.1 along b and 29.8 along c, with a harmonic mean of 22.9."]}, "run_times": {"this_property": ["r²SCAN single point with band energies, 9 runs (12 atoms, 160 k-points): from 10 s (bands at 51 k-points) to 52 s (bands at 1,960 k-points) on 16 vCPUs, summing to 3.6 min.", "BoltzTraP2, band interpolation and Boltzmann transport, 5 runs (12 atoms, 7 bands): from 3 s (51 irreducible k-points) to 23 s (1,960 irreducible k-points) on 4 vCPUs (AMD EPYC), summing to 43 s.", "Together these used 60 vCPU-minutes."]}}